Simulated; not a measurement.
{"formula": "Sr3Al2P4", "space_group": "C2/c", "property": "point defect", "of": {"defect": "interstitial P"}, "method": {"name": "HSE06 supercell at one k-point, with the atoms held where r²SCAN left them after a search in PBEsol, and corrected for its size", "program": "VASP 6.6.1, with our DFT code for the band gap and the permittivities, and pydefect 0.10.1 for the correction", "known_error": "This sort of defect wasn't checked systematically, but donors' levels deeper than 0.1 eV were 0.3 eV from measured ones on average, and anion vacancies' 0.5 eV."}, "notes": ["Charges from +1 to −3 were calculated, in a supercell of 54 atoms whose images lie 10.2 Å apart. There, at one mean-value k-point, away from Γ, VASP relaxed 16 defect structures with PBEsol, and then, with r²SCAN, the best at each charge that the defect held. A relaxation stops, often at its first step in the second functional, once it is predicted to gain under 4 meV more in the first or 8 meV in the second, and that gain is counted. One that runs out of steps may have up to 50 meV left. The size correction (after Kumagai and Oba) uses a static permittivity of 13.3 to 17.2 by axis.", "Each charge's spin was chosen at a k-point that splits degenerate levels, and in PBEsol unless another came close there, so a higher one may be the true one. Only its likeliest places were calculated, so a lower one may have been missed. Only the nearest neighbours are listed, so longer bonds may be left out.", "The remaining notes are on the crystal's structure and ground state.", "The gap in r²SCAN is typically 20 to 30% too narrow, by our tests."], "caution": "The crystal's structure or ground state is in some doubt; see the notes after the results.", "structure": {"cell": {"a": 13.199, "b": 10.184, "c": 6.682, "beta": 91.21}, "sites": [["Sr", "4e", 0, 0.0983, 0.25], ["Sr", "8f", 0.1226, 0.3692, 0.5427], ["Al", "8f", 0.2051, 0.1231, 0.9197], ["P", "8f", 0.1186, 0.3225, 0.0237], ["P", "8f", 0.1608, 0.0789, 0.5789]], "relaxed_in": "r²SCAN", "starting_structure": "a calculated one from the Materials Project"}, "values": {"host_band_gap_eV": 1.98, "stable_charges": [1, 0, -1], "transition_levels": [{"charges": "+1/0", "above_valence_band_eV": 0.57, "below_conduction_band_eV": 1.41}, {"charges": "0/-1", "above_valence_band_eV": 0.86, "below_conduction_band_eV": 1.11}]}, "ground_state": {"method": "r²SCAN", "program": "our DFT code", "energy_above_hull_meV_per_atom": 0, "magnetic_order": "none"}, "notes_on_the_results": {"notes": ["VASP then ran HSE06 on four of the defect's structures and on the perfect cell, with the atoms held. Those are the states that were stable in r²SCAN or might become so, and the hybrid hasn't tested any other charge. The valence-band top is the perfect cell's highest level, moved by r²SCAN's step from its k-point to the true top, and the gap of 2.0 eV is HSE06's by our DFT code.", "As the Fermi level rises through the gap, the defect's charge goes from +1 to 0, then −1. (+1/0) lies 0.57 eV above the valence-band top and 1.41 eV below the conduction-band bottom. (0/−1) lies 0.86 eV above the valence-band top and 1.11 eV below the conduction-band bottom.", "Counting from the valence-band top, the study from r²SCAN's energies, in the same gap, has (+1/0) at 0.52 eV; (0/−1) at 0.95 eV.", "At a charge of −1, it has 1 P at 2.18 Å and 1 Al at 2.29 Å, and one P atom has moved 1.0 Å away from it. At a charge of 0, with one unpaired electron and 75% of the atoms' spin on three P, it has 2 P at 2.37 to 2.56 Å. At a charge of +1, it has 2 P at 2.27 to 2.36 Å.", "The remaining notes are on the crystal's structure and ground state.", "Learned potentials relaxed some other structures of this formula and put them higher, and DFT didn't calculate them, so one may still be lower."]}, "run_times": {"this_property": ["Our DFT code, r²SCAN single point (18 atoms, 24 k-points): 9 s on 4 vCPUs (AMD EPYC).", "Our DFT code, HSE06 single point (18 atoms, 36 k-points): 84 s on 32 vCPUs (AMD EPYC).", "Our DFT code, r²SCAN single point with band energies (18 atoms, 50 k-points, bands at 4 k-points): 13 s on 4 vCPUs (AMD EPYC).", "Our DFT code, r²SCAN DFPT Γ-point phonons, permittivity and Born charges with their ground state (18 atoms, 32 k-points, further k-points of its own for the field's response): 81 s on 16 vCPUs (AMD EPYC).", "pydefect, finite-size charge corrections, 24 runs: 2 to 4 s each on 4 vCPUs (AMD EPYC), summing to 71 s.", "Its runs, timed or not, include those on the perfect crystal, and the semilocal search for the defect's structures."]}}